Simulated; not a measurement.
{"formula": "MnAs2O6", "space_group": "P-31m", "property": "infrared spectrum", "method": {"name": "r²SCAN+U (U = 1.7 eV on Mn), from the harmonic vibrations at Γ and the Born charges, with those charges from Berry phases, and with the electronic permittivity in HSE06", "program": "dft", "known_error": "In our tests of r²SCAN on 200 measured infrared and Raman lines of 41 crystals, half of the frequencies were within 1.6% and nine in ten within 7%, soft ones worst, but no intensity was compared with a measurement; none of those tests was on a magnet."}, "notes": ["By symmetry, the optical modes are 2A1g + 4Eg, seen in Raman spectra alone; 3A2u + 4Eu, seen in infrared spectra alone; and A1u + 2A2g, seen in neither.", "Only a few kinds of bond are examined in naming a mode's motion, so it may also stretch others.", "The magnetic order has less symmetry than the atoms, and the modes are averaged over its domains, so any splitting that it causes is left out.", "The lines are at their harmonic, transverse frequencies. Stability away from Γ wasn't calculated. Intensities are areas, averaged over directions and for a mole of the formula as it's written. A relative one has the largest as 100, and is null where symmetry forbids the line. Brackets give the direction of the field that is absorbed. Only the main shares of the kinetic energy are given.", "The remaining notes are on the crystal's structure and ground state.", "In our tests on oxides of divalent Mn or Ni, the gap in r²SCAN with a U was mostly too narrow, by up to 1.8 eV.", "r²SCAN+U can choose the wrong magnetic order, or give one to a crystal that really has none."], "caution": "Some of these results are doubtful; see the notes after them.", "structure": {"cell": {"a": 4.811, "c": 4.711}, "sites": [["Mn", "1a", 0, 0, 0], ["As", "2d", "1/3", "2/3", 0.5], ["O", "6k", 0.369, 0, 0.284]], "relaxed_in": "r²SCAN+U (U = 1.7 eV on Mn)", "starting_structure": "a calculated one from the Materials Project"}, "values": {"infrared_active_lines": 7, "strongest_line_cm-1": 536, "its_intensity_km_per_mol": 2750, "total_intensity_km_per_mol": 6098, "highest_polar_longitudinal_frequency_cm-1": 778, "lines": [{"frequency_cm-1": 171, "symmetry": "Eu (⊥ c)", "relative_intensity": 9, "raman_active": false, "kinetic_energy": "Mn 82%"}, {"frequency_cm-1": 181, "symmetry": "A2u (∥ c)", "relative_intensity": 10, "raman_active": false, "kinetic_energy": "Mn 74%, O 21%"}, {"frequency_cm-1": 198, "symmetry": "A2g", "relative_intensity": null, "raman_active": false, "kinetic_energy": "As 96%"}, {"frequency_cm-1": 302, "symmetry": "Eg", "relative_intensity": null, "raman_active": true, "kinetic_energy": "O 97%"}, {"frequency_cm-1": 347, "symmetry": "A2u (∥ c)", "relative_intensity": 0, "raman_active": false, "kinetic_energy": "O 87%"}, {"frequency_cm-1": 365, "symmetry": "Eu (⊥ c)", "relative_intensity": 63, "raman_active": false, "kinetic_energy": "O 78%, As 22%"}, {"frequency_cm-1": 415, "symmetry": "Eg", "relative_intensity": null, "raman_active": true, "kinetic_energy": "As 91%"}, {"frequency_cm-1": 421, "symmetry": "A1g", "relative_intensity": null, "raman_active": true, "kinetic_energy": "O 100%"}, {"frequency_cm-1": 532, "symmetry": "Eg", "relative_intensity": null, "raman_active": true, "kinetic_energy": "O 97%", "motion": "stretches As–O"}, {"frequency_cm-1": 536, "symmetry": "Eu (⊥ c)", "relative_intensity": 100, "raman_active": false, "kinetic_energy": "O 83%, As 17%", "motion": "stretches As–O"}, {"frequency_cm-1": 606, "symmetry": "Eu (⊥ c)", "relative_intensity": 0, "raman_active": false, "kinetic_energy": "O 100%", "motion": "stretches As–O"}, {"frequency_cm-1": 630, "symmetry": "A2g", "relative_intensity": null, "raman_active": false, "kinetic_energy": "O 96%", "motion": "stretches As–O"}, {"frequency_cm-1": 643, "symmetry": "A2u (∥ c)", "relative_intensity": 39, "raman_active": false, "kinetic_energy": "O 60%, As 39%", "motion": "stretches As–O"}, {"frequency_cm-1": 701, "symmetry": "A1u", "relative_intensity": null, "raman_active": false, "kinetic_energy": "O 100%", "motion": "stretches As–O"}, {"frequency_cm-1": 730, "symmetry": "A1g", "relative_intensity": null, "raman_active": true, "kinetic_energy": "O 100%", "motion": "stretches As–O"}, {"frequency_cm-1": 741, "symmetry": "Eg", "relative_intensity": null, "raman_active": true, "kinetic_energy": "O 98%", "motion": "stretches As–O"}]}, "ground_state": {"method": "r²SCAN+U", "program": "dft", "energy_above_hull_meV_per_atom": 0, "magnetic_order": "antiferromagnetic"}, "notes_on_the_results": {"notes": ["The field's k-mesh was a little too coarse. So HSE06's response is corrected by half of the change that PBEsol+U shows from that mesh to a converged one, since HSE06's electronic permittivity changed by about that share in our tests. Uncorrected, the mean electronic permittivity is 3.61. In our tests HSE06's electronic permittivity was 5% below the measured one in MnO, and 7 to 25% below PBEsol+U's in four oxides.", "The Born charges, as means over directions and each element's atoms, are 2.68 for Mn, 4.32 for As and −1.88 for O. A line's dipole needn't follow from the mean Born charges, since their principal values run from 3.07 to 4.94 for As and from −2.41 to −1.17 for O."]}, "run_times": {"this_property": ["r²SCAN+U finite-difference Γ-point phonons with their ground state (36 atoms, 45 k-points, spin-polarised): 35 min on 16 vCPUs (AMD EPYC).", "r²SCAN+U single point with Berry-phase polarisation, 31 runs (36 atoms, 5×5×5 k-mesh, spin-polarised): 3.0 to 9.1 min each on 16 vCPUs (AMD EPYC), summing to 3.6 h.", "HSE06 single point (36 atoms, 15 k-points, spin-polarised): 50 s on 16 vCPUs (AMD EPYC).", "HSE06 DFPT permittivity and Born charges with their ground state (36 atoms, 15 k-points, spin-polarised): 39 min on 32 vCPUs (AMD EPYC).", "PBEsol+U single point, 2 runs (36 atoms, spin-polarised): 13 s (36 k-points) and 27 s (128 k-points) on 16 vCPUs (AMD EPYC).", "PBEsol+U single point with band energies, 3 runs (36 atoms, 128 k-points, spin-polarised): from 28 s (bands at 15 k-points) to 51 s (bands at 73 k-points) on 16 vCPUs (AMD EPYC), summing to 1.8 min.", "PBEsol+U DFPT permittivity and Born charges with their ground state (36 atoms, 15 k-points, spin-polarised): 3.5 min on 16 vCPUs (AMD EPYC).", "PBEsol+U DFPT permittivity and Born charges with their ground state (36 atoms, 45 k-points, 96-point k-mesh for the field's response in a reduced basis, spin-polarised): 7.2 min on 32 vCPUs (AMD EPYC).", "Together these used 93 vCPU-hours."]}}